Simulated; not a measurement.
{"series": "Capture at the (0/-1) level of Al_Ge in germanium, alone and with a neighbouring defect", "what_changes": "the neighbour", "about": "These values are gathered from the members' own records, and the series may have further members that aren't given here. A pair of members is compared in the methods that have both. The methods disagree on it if two put it in opposite orders, each by more than any stated margin, and it's otherwise too close to tell if one is within that margin. Signs are counted likewise. A percentage is null where the mean size is within the margin. Agreement between methods doesn't show that they're right.", "quantities": [{"quantity": "the level above the valence band, in eV", "methods_and_checks": ["DFT, in supercells of 120 to 224 sites, with the screened hybrid HSE06, r²SCAN with 1/ε∞ of exact exchange (DD-r²SCAN), the middle-range hybrid HISS and plain r²SCAN. Each has its own band edges and its own curves, along the line between the two charges' minima. A small v is a vacancy. HSE06's levels passed their lab check, missing 55 measured ones, mostly in Si, Ge and GaN, by 0.13 eV on average (10% of the gap), while HISS's and r²SCAN's failed it. HSE06's differences within a host missed by 0.14 eV, nearly their own mean size, its only three in oxides were about 0.4 eV too shallow, and no gate oxide or silicon nitride was checked."], "members": [{"member": "Al_Ge–N_Ge", "note": "-1 is never the stable charge. Its own record has further notes.", "HSE06": 0.6, "HISS": 0.64, "r²SCAN": 0.35}, {"member": "Al_Ge–Al_Ge", "note": "Its own record has further notes. It's outside the gap in HSE06.", "HSE06": -0.01}, {"member": "Al_Ge–S_Ge", "note": "Its own record has further notes. In Al_Ge–S_Ge(-1), S has left its site. It's outside the gap in r²SCAN.", "HSE06": 0.61, "DD-r²SCAN": 0.6, "HISS": 0.86}, {"member": "Al_Ge–In_Ge", "note": "Its own record has further notes.", "HSE06": 0.13, "DD-r²SCAN": 0.07, "HISS": 0.21}]}, {"quantity": "the mean of the two charges' relaxation energies, in eV", "methods_and_checks": ["DFT, in supercells of 120 to 224 sites, with the screened hybrid HSE06, r²SCAN with 1/ε∞ of exact exchange (DD-r²SCAN), the middle-range hybrid HISS and plain r²SCAN. Each has its own band edges and its own curves, along the line between the two charges' minima. A small v is a vacancy. These missed their lab check: 20 in HSE06, mostly in GaN, were too large by 0.17 eV on average (53% of their mean), as an offset and not a factor, though changes within a host were good to 28%."], "members": [{"member": "Al_Ge–N_Ge", "note": "-1 is never the stable charge. Its own record has further notes. HSE06's, DD-r²SCAN's, HISS's and r²SCAN's rest on an extended curve."}, {"member": "Al_Ge–Al_Ge", "note": "Its own record has further notes."}, {"member": "Al_Ge–S_Ge", "note": "Its own record has further notes. In Al_Ge–S_Ge(-1), S has left its site. HSE06's and DD-r²SCAN's rest on an extended curve."}, {"member": "Al_Ge–In_Ge", "note": "Its own record has further notes."}]}, {"quantity": "the classical barrier to capturing an electron, in eV, where the level is in the gap and the curves give one under 2.5", "methods_and_checks": ["DFT, in supercells of 120 to 224 sites, with the screened hybrid HSE06, r²SCAN with 1/ε∞ of exact exchange (DD-r²SCAN), the middle-range hybrid HISS and plain r²SCAN. Each has its own band edges and its own curves, along the line between the two charges' minima. A small v is a vacancy. These missed their lab check: half of 16 in HSE06 were 0.12 to 2.3 eV where the measured activation energy is under 0.09, so a high one doesn't show that the real capture is slow."], "members": [{"member": "Al_Ge–N_Ge", "note": "-1 is never the stable charge. Its own record has further notes. HSE06's, DD-r²SCAN's, HISS's and r²SCAN's rest on an extended curve.", "HSE06": 0.01, "DD-r²SCAN": 0.0, "HISS": 0.01, "r²SCAN": 0.02}, {"member": "Al_Ge–Al_Ge", "note": "Its own record has further notes. HISS's rests on an extended curve."}, {"member": "Al_Ge–S_Ge", "note": "Its own record has further notes. In Al_Ge–S_Ge(-1), S has left its site.", "HSE06": 0.06, "DD-r²SCAN": 0.07, "HISS": 0.04}, {"member": "Al_Ge–In_Ge", "note": "Its own record has further notes. HSE06's, DD-r²SCAN's and HISS's rest on an extended curve."}]}, {"quantity": "the classical barrier to capturing a hole, in eV, where the level is in the gap and the curves give one under 2.5", "methods_and_checks": ["DFT, in supercells of 120 to 224 sites, with the screened hybrid HSE06, r²SCAN with 1/ε∞ of exact exchange (DD-r²SCAN), the middle-range hybrid HISS and plain r²SCAN. Each has its own band edges and its own curves, along the line between the two charges' minima. A small v is a vacancy. These missed their lab check: half of 16 in HSE06 were 0.12 to 2.3 eV where the measured activation energy is under 0.09, so a high one doesn't show that the real capture is slow."], "members": [{"member": "Al_Ge–N_Ge", "note": "-1 is never the stable charge. Its own record has further notes.", "HSE06": 0.0, "DD-r²SCAN": 0.0, "HISS": 0.01, "r²SCAN": 0.01}, {"member": "Al_Ge–Al_Ge", "note": "Its own record has further notes.", "HISS": 0.02}, {"member": "Al_Ge–S_Ge", "note": "Its own record has further notes. In Al_Ge–S_Ge(-1), S has left its site. HSE06's, DD-r²SCAN's and HISS's rest on an extended curve.", "HSE06": 0.0, "DD-r²SCAN": 0.0, "HISS": 0.03}, {"member": "Al_Ge–In_Ge", "note": "Its own record has further notes. HSE06's and HISS's rest on an extended curve.", "HSE06": 0.0, "HISS": 0.01}], "agreement": {"margin": 0.03, "all methods": {"on_each_member's_sign": {"agree": 0, "disagree": 0, "too_close_to_tell": 3}, "on_each_pair's_order": {"agree": 0, "disagree": 0, "too_close_to_tell": 3}}, "HSE06 against HISS": {"on_each_member's_sign": {"agree": 0, "disagree": 0, "too_close_to_tell": 3}, "on_each_pair's_order": {"agree": 0, "disagree": 0, "too_close_to_tell": 3}, "mean_difference": -0.0167, "mean_absolute_difference_as_percent_of_the_mean_size": null, "mean_absolute_difference_in_changes_between_members_as_percent_of_their_mean_size": null}, "DD-r²SCAN against HISS": {"on_each_member's_sign": {"agree": 0, "disagree": 0, "too_close_to_tell": 2}, "on_each_pair's_order": {"agree": 0, "disagree": 0, "too_close_to_tell": 1}, "mean_difference": -0.02, "mean_absolute_difference_as_percent_of_the_mean_size": null, "mean_absolute_difference_in_changes_between_members_as_percent_of_their_mean_size": null}}}]}